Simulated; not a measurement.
{"formula": "Am2OCl8", "space_group": "Immm", "property": "altermagnetism and spin splitting", "method": {"name": "r²SCAN+rVV10", "program": "dft", "known_error": "Its classing of a given order agreed with a second analysis for all 137 antiferromagnets in our tests, so it is as sure as the calculated order and structure."}, "notes": ["These values belong to the calculated collinear order, which may well not be the real one, and another order would have others.", "In the calculated order, spins are opposed in all of the Am–Am pairs at 4.04 Å and in none at 5.35 Å. The real crystal's pattern can be another.", "The values leave out spin–orbit coupling.", "The remaining notes are on the crystal's structure and ground state.", "Nearly all the compounds of Am from which the hull is built are copies of like elements' compounds, so a missing competing phase is likelier than usual.", "A partly filled 5f shell has several states in r²SCAN, and a calculation can end in one that is up to 0.1 eV per atom above the lowest, with another gap and another ranking of the magnetic orders. In our tests against measurement, r²SCAN bound trivalent americium too weakly, by about 0.8 eV for each Am atom, and tetravalent by 0.4. So it can make americium divalent where it really isn't.", "The moments on americium are the spins alone, without the orbital moment, which opposes the spin and is usually as large or larger. The real moments on americium, and their order, may be quite different, or they may vanish.", "r²SCAN+rVV10 can give a metal moments that are too large, or that the real one lacks, and can choose the wrong order."], "caution": "The crystal's structure or ground state is in some doubt; see the notes after the results.", "values": {"is_altermagnet": false, "largest_spin_moment_within_a_sphere_μB": 4.3}, "structure": {"cell": {"a": 5.347, "b": 8.758, "c": 14.182}, "sites": [["Am", "4i", 0, 0, 0.1424], ["O", "2a", 0, 0, 0], ["Cl", "4i", 0, 0, 0.32], ["Cl", "4j", 0.5, 0, 0.1372], ["Cl", "8l", 0, 0.2844, 0.1403]], "relaxed_in": "r²SCAN+rVV10", "starting_structure": "a guess, made by putting other elements into another crystal's structure, with its cell estimated from like compounds, by learned potentials and a fit to DFT's volumes"}, "ground_state": {"method": "r²SCAN+rVV10", "program": "dft", "energy_above_hull_meV_per_atom": 251, "magnetic_order": "antiferromagnetic", "kind_of_order_is_decided_in_this_method": false}, "notes_on_the_results": {"notes": ["It isn't an altermagnet, since a translation takes one spin's atoms to the other's, which makes the two spins' bands the same at every k-point. None of the orders that were searched is one.", "The remaining notes are on the crystal's structure and ground state.", "The crystal's relaxation moved far from the starting structure.", "The magnetic order is undecided, since the lowest states are too close to rank with confidence.", "r²SCAN puts the filled 5f levels of americium too high and the empty ones too low, which can close a gap. Such salts are usually insulators, so the real crystal may well have a gap."]}}